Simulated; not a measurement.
{"material": "amorphous SiO₂/largely crystalline HfO₂ with an oxide layer of 50% B and 50% Pa, at 3.6×10¹⁴ cations/cm²", "family": "thinner and thicker dipole layers between amorphous silica and largely crystalline hafnia", "design": {"dopant": "Pa", "codopant": "B", "share": 50, "cations": 4}, "added_cations_1e14_per_cm2": {"B": 1.81, "Pa": 1.81}, "method": "Learned potentials made this structure. NEP89 quenched the two films, and PET-MAD relaxed them, and then, with every mass set to 25 u, melted the middle of the stack at 5000 K, held it at 3200 K for 4.5 ps, cooled it to 1400 K in 9 ps and then to 100 K, and relaxed it. r²SCAN at 500 eV (PAW, Γ point, dipole correction) then relaxed it for up to 12 steps, towards 0.12 eV/Å. Atoms tagged 0 stayed where the potentials put them, and those tagged 2 moved as one body. The undoped stacks' and crystalline oxides' values were calculated beforehand in the DFT code, with the same PAW files. A threshold shift is the vacuum step of a blank, which is the same stack with a layer of HfO₂, less this stack's. The blank's layer has as many cations as this one. What HSE06 adds to the blank is taken from a blank with eight. No cell was tested for whether bonds still join the silica to the hafnia.", "check_against_measurements": "At this dose the method failed its check. With La, Al and Y, mean shifts from the blank were 0.165 V off, where predicting no shift gives 0.166, though the three came out in the measured order. From the stack with no layer, which wasn't the check's zero, they were 0.05 V off. The measured values were interpolated or scaled from other doses, and the other elements and quantities are unchecked at this one. No measured shift was compared for B. No measured shift was compared for Pa.", "limits": "There is no silicon channel, gate metal or fixed charge, and the layer was put at the interface by hand. The potentials have no explicit long-range electrostatics. PET-MAD's energies favour large dipoles more than r²SCAN's do, so it probably exaggerates differences between layers. The slab's free faces can set its gap. The melt's height is fixed by an assumed volume for each oxide, which the added thickness mostly repeats.", "note": "This is one small glass. Its step scatters from glass to glass by 0.6 to 1.2 V, depending on the layer, so only the mean of many is a prediction. A state's shares are as the DFT code divides it among the atoms, and another division would give other shares.", "zero_of_the_shifts": "The blank only adds HfO₂ to HfO₂, which should shift nothing, yet its vacuum step lies 0.21 ± 0.05 V from that of the stack with no layer, for an unknown cause. So the zero of these shifts is unsure by about that much, and those from the blank were mostly more negative than the measured ones.", "threshold_shift_of_all_cells_V": {"mean": -0.231, "standard_error": 0.065, "cells": 126, "mean_from_the_stack_with_no_layer": -0.014}, "r2SCAN": {"vacuum_step_hafnia_less_silica_eV": -0.702, "slab_gap_eV": 2.523, "highest_filled_state_shares": {"O": 0.95, "Si": 0.0, "Hf": 0.05, "B": 0.0, "Pa": 0.0}, "lowest_empty_state_shares": {"O": 0.09, "Si": 0.0, "Hf": 0.01, "B": 0.0, "Pa": 0.89}, "threshold_shift_V": -1.164, "largest_force_left_eV_per_angstrom": 0.092, "dopants": {"B": {"effective_coordination_number": 2.44, "oxygen_bond_angstrom": 1.319, "share_of_its_oxygens_on_Si": 0.0, "share_of_its_oxygens_on_Hf": 0.8}, "Pa": {"effective_coordination_number": 5.1, "oxygen_bond_angstrom": 2.171, "share_of_its_oxygens_on_Si": 0.5, "share_of_its_oxygens_on_Hf": 0.4}}, "Si_O_Si_bridges": 43, "oxygens_on_one_Si": 10, "O_O_bonds": 0}, "structure_from_the_learned_potentials": {"cell_angstrom": [10.5, 10.5, 28.0], "elements": "O Si O O Si Si O O O O O Si O Si O Si O O Si O O O O Si Si O Si O Si O Si O O O Si Si O O Si O O O Si O Si O Si Si Si O O O Si Si O O O Si O O O O O O O Si O O O O O O O O O Hf Hf O O O O O O O O Hf O O O O O O O Hf O O O O O O Hf Hf O O O O Hf O Hf Hf O O O Hf Hf O O O O Hf O O O Hf O Hf O O O Hf Hf Hf O Hf O Hf O Hf Hf Hf Hf O O Hf O O B Pa O O O O Pa B O O", "tags": "100000110010011000101101101111001010101110010001001100001110001000001010212211122222122112221212211112211111122111121221112122222222221111221111111111111111", "positions_angstrom": [[8.44, 9.21, 9.678], [5.124, 1.172, 6.27], [5.323, 3.706, 8.608], [8.865, 1.651, 5.973], [7.66, 2.62, 6.492], [10.136, 1.412, 6.943], [8.247, 1.151, 12.59], [3.98, 0.327, 10.448], [8.237, 4.099, 6.239], [4.528, 6.225, 8.614], [7.955, 5.202, 15.8], [8.641, 9.618, 8.1], [7.549, 8.554, 5.248], [1.334, 9.494, 12.081], [3.484, 2.56, 11.584], [0.167, 6.698, 8.634], [8.772, 8.165, 7.398], [3.753, 8.69, 9.075], [2.951, 10.013, 9.498], [9.89, 0.076, 7.821], [9.482, 4.332, 10.13], [0.622, 8.08, 12.408], [0.75, 8.021, 7.837], [9.377, 5.798, 10.883], [9.929, 9.625, 15.744], [2.434, 0.303, 8.133], [7.488, 8.233, 10.628], [8.021, 6.677, 10.926], [2.456, 3.606, 10.938], [3.312, 4.572, 10.017], [5.025, 7.752, 8.658], [9.002, 6.321, 5.429], [5.943, 1.927, 10.388], [10.246, 2.674, 7.971], [9.731, 1.413, 12.041], [6.013, 2.256, 8.804], [0.3, 0.238, 12.356], [3.163, 4.462, 7.21], [10.236, 2.956, 9.595], [1.783, 4.403, 12.174], [5.166, 1.205, 12.857], [3.552, 1.296, 5.889], [1.809, 5.321, 6.908], [3.553, 8.916, 17.108], [9.44, 5.14, 6.457], [1.423, 5.681, 8.461], [2.34, 0.419, 6.524], [0.377, 4.235, 12.963], [8.935, 7.883, 5.789], [7.305, 10.165, 7.375], [1.734, 9.616, 10.499], [10.29, 2.763, 12.808], [4.047, 4.688, 8.602], [1.264, 8.144, 6.288], [5.156, 1.198, 7.908], [0.493, 4.634, 6.188], [6.142, 7.98, 9.778], [4.666, 1.477, 11.335], [9.592, 1.735, 10.443], [9.471, 5.82, 7.935], [0.996, 1.225, 6.118], [10.416, 8.448, 5.385], [7.196, 8.986, 12.023], [2.024, 6.709, 6.042], [6.22, 2.295, 5.78], [6.49, 9.203, 6.327], [7.465, 2.416, 8.096], [5.609, 8.139, 7.182], [10.39, 6.855, 10.18], [2.268, 9.375, 6.001], [1.298, 2.952, 10.035], [5.518, 10.246, 5.592], [4.358, 5.021, 22.702], [2.903, 1.013, 18.206], [6.843, 10.27, 20.935], [8.318, 3.271, 22.321], [9.715, 6.85, 18.603], [2.637, 5.816, 17.815], [8.736, 10.12, 14.795], [1.593, 3.267, 20.936], [4.36, 8.519, 22.699], [6.84, 3.272, 20.939], [9.565, 3.279, 20.734], [4.361, 1.52, 22.699], [5.357, 9.256, 14.639], [5.728, 5.021, 21.229], [4.318, 10.272, 20.742], [10.438, 5.016, 19.09], [2.63, 9.496, 13.117], [1.593, 6.767, 20.938], [1.918, 1.515, 22.749], [9.613, 1.522, 22.688], [0.534, 3.268, 17.088], [0.479, 5.018, 21.221], [2.792, 3.367, 15.892], [7.172, 8.522, 22.75], [1.918, 5.015, 22.751], [8.523, 1.195, 17.927], [6.111, 10.188, 17.291], [5.551, 6.844, 17.003], [1.837, 1.634, 16.756], [0.482, 8.516, 21.218], [4.314, 6.773, 20.743], [5.451, 5.181, 19.02], [8.154, 8.845, 19.156], [5.495, 3.367, 16.581], [6.699, 1.737, 17.367], [3.242, 0.892, 15.402], [6.595, 5.007, 17.263], [0.483, 1.517, 21.218], [7.173, 1.52, 22.749], [4.414, 6.787, 13.891], [4.677, 4.277, 13.929], [9.677, 10.163, 18.636], [1.589, 4.999, 16.356], [1.918, 8.518, 22.749], [0.244, 1.458, 19.126], [6.842, 6.77, 20.939], [1.595, 10.268, 20.933], [0.415, 7.046, 14.057], [9.067, 6.978, 14.728], [7.751, 3.53, 18.062], [9.611, 5.023, 22.695], [9.666, 3.112, 18.593], [9.613, 8.519, 22.69], [8.319, 6.769, 22.322], [4.313, 3.276, 20.744], [9.566, 6.771, 20.734], [7.171, 5.02, 22.752], [3.064, 3.266, 22.328], [8.319, 10.269, 22.319], [5.73, 1.52, 21.227], [9.569, 10.271, 20.734], [3.065, 10.266, 22.325], [0.365, 8.487, 19.061], [6.977, 8.379, 17.688], [0.577, 4.818, 14.44], [4.243, 6.665, 18.57], [3.065, 6.766, 22.328], [5.731, 8.521, 21.227], [4.528, 2.476, 14.984], [5.368, 8.445, 19.092], [9.116, 8.823, 16.948], [4.432, 10.321, 18.571], [5.595, 1.446, 19.012], [0.272, 0.244, 16.644], [4.541, 5.551, 13.901], [6.905, 10.41, 13.66], [10.12, 6.026, 16.641], [0.642, 8.83, 15.04], [9.91, 5.467, 12.398], [6.284, 1.426, 15.28], [3.348, 8.834, 15.028], [9.002, 6.035, 15.711], [7.84, 6.493, 18.128], [2.089, 6.721, 15.2]]}, "structure_after_r2SCAN": {"cell_angstrom": [10.5, 10.5, 28.0], "elements": "O Si O O Si Si O O O O O Si O Si O Si O O Si O O O O Si Si O Si O Si O Si O O O Si Si O O Si O O O Si O Si O Si Si Si O O O Si Si O O O Si O O O O O O O Si O O O O O O O O O Hf Hf O O O O O O O O Hf O O O O O O O Hf O O O O O O Hf Hf O O O O Hf O Hf Hf O O O Hf Hf O O O O Hf O O O Hf O Hf O O O Hf Hf Hf O Hf O Hf O Hf Hf Hf Hf O O Hf O O B Pa O O O O Pa B O O", "tags": "100000110010011000101101101111001010101110010001001100001110001000001010212211122222122112221212211112211111122111121221112122222222221111221111111111111111", "positions_angstrom": [[8.451, 9.198, 9.672], [5.124, 1.172, 6.27], [5.323, 3.706, 8.608], [8.865, 1.651, 5.973], [7.66, 2.62, 6.492], [10.136, 1.412, 6.943], [8.176, 1.119, 12.494], [3.941, 0.316, 10.449], [8.237, 4.099, 6.239], [4.528, 6.225, 8.614], [7.95, 5.072, 15.65], [8.641, 9.618, 8.1], [7.549, 8.554, 5.248], [1.271, 9.451, 12.024], [3.429, 2.55, 11.567], [0.167, 6.698, 8.634], [8.772, 8.165, 7.398], [3.753, 8.69, 9.075], [2.928, 9.996, 9.489], [9.89, 0.076, 7.821], [9.443, 4.296, 10.087], [0.529, 8.05, 12.33], [0.75, 8.021, 7.837], [9.336, 5.762, 10.826], [9.9, 9.585, 15.614], [2.434, 0.303, 8.133], [7.491, 8.211, 10.595], [7.992, 6.646, 10.84], [2.42, 3.605, 10.91], [3.298, 4.563, 10.006], [5.025, 7.752, 8.658], [9.002, 6.321, 5.429], [5.907, 1.926, 10.384], [10.246, 2.674, 7.971], [9.675, 1.368, 11.983], [6.013, 2.256, 8.804], [0.252, 0.206, 12.311], [3.163, 4.462, 7.21], [10.214, 2.93, 9.582], [1.712, 4.404, 12.117], [5.119, 1.222, 12.831], [3.552, 1.296, 5.889], [1.809, 5.321, 6.908], [3.486, 8.842, 16.939], [9.44, 5.14, 6.457], [1.423, 5.681, 8.461], [2.34, 0.419, 6.524], [0.304, 4.196, 12.894], [8.935, 7.883, 5.789], [7.305, 10.165, 7.375], [1.686, 9.591, 10.449], [10.236, 2.72, 12.741], [4.047, 4.688, 8.602], [1.264, 8.144, 6.288], [5.156, 1.198, 7.908], [0.493, 4.634, 6.188], [6.132, 8.003, 9.77], [4.617, 1.484, 11.309], [9.565, 1.689, 10.387], [9.471, 5.82, 7.935], [0.996, 1.225, 6.118], [10.416, 8.448, 5.385], [7.204, 8.94, 12.0], [2.024, 6.709, 6.042], [6.22, 2.295, 5.78], [6.49, 9.203, 6.327], [7.465, 2.416, 8.096], [5.609, 8.139, 7.182], [10.38, 6.819, 10.175], [2.268, 9.375, 6.001], [1.276, 2.928, 10.012], [5.518, 10.246, 5.592], [4.269, 4.946, 22.531], [2.847, 0.953, 18.066], [6.754, 10.194, 20.764], [8.229, 3.195, 22.151], [9.64, 6.795, 18.449], [2.594, 5.746, 17.658], [8.733, 10.101, 14.642], [1.504, 3.192, 20.765], [4.271, 8.444, 22.528], [6.751, 3.196, 20.768], [9.476, 3.203, 20.563], [4.272, 1.445, 22.528], [5.33, 9.186, 14.491], [5.639, 4.946, 21.058], [4.229, 10.197, 20.571], [10.367, 4.948, 18.911], [2.571, 9.44, 13.042], [1.504, 6.692, 20.767], [1.829, 1.44, 22.578], [9.524, 1.447, 22.517], [0.509, 3.193, 16.941], [0.39, 4.942, 21.05], [2.751, 3.304, 15.702], [7.083, 8.446, 22.579], [1.828, 4.939, 22.58], [8.47, 1.129, 17.751], [6.05, 10.12, 17.135], [5.482, 6.761, 16.818], [1.816, 1.567, 16.596], [0.393, 8.441, 21.048], [4.225, 6.697, 20.573], [5.409, 5.108, 18.846], [8.1, 8.735, 18.992], [5.448, 3.293, 16.403], [6.646, 1.676, 17.226], [3.221, 0.826, 15.266], [6.548, 4.927, 17.086], [0.394, 1.441, 21.047], [7.084, 1.444, 22.578], [4.407, 6.724, 13.681], [4.641, 4.214, 13.749], [9.61, 10.101, 18.484], [1.542, 4.897, 16.237], [1.829, 8.443, 22.579], [0.17, 1.388, 18.961], [6.753, 6.694, 20.769], [1.506, 10.192, 20.762], [0.344, 6.992, 13.97], [8.983, 6.914, 14.597], [7.678, 3.456, 17.92], [9.522, 4.947, 22.524], [9.602, 3.04, 18.433], [9.524, 8.443, 22.519], [8.23, 6.693, 22.152], [4.224, 3.2, 20.573], [9.476, 6.696, 20.563], [7.082, 4.944, 22.581], [2.974, 3.191, 22.157], [8.23, 10.193, 22.149], [5.641, 1.444, 21.057], [9.48, 10.195, 20.563], [2.976, 10.191, 22.154], [0.301, 8.427, 18.889], [6.903, 8.304, 17.535], [0.512, 4.764, 14.366], [4.199, 6.58, 18.414], [2.976, 6.691, 22.157], [5.642, 8.445, 21.056], [4.486, 2.396, 14.803], [5.295, 8.371, 18.918], [9.053, 8.789, 16.784], [4.367, 10.254, 18.411], [5.527, 1.369, 18.852], [0.235, 0.207, 16.492], [4.511, 5.483, 13.716], [6.874, 10.368, 13.592], [10.093, 5.989, 16.473], [0.606, 8.753, 14.945], [9.834, 5.423, 12.344], [6.272, 1.352, 15.146], [3.338, 8.659, 14.896], [8.958, 5.955, 15.572], [7.788, 6.426, 17.91], [2.091, 6.678, 15.028]]}, "run_times": ["melt and quench of 2 cells with the learned potential PET-MAD, 64 runs (156 atoms): 2,902 to 4,770 s each on 4 vCPUs (AMD EPYC).", "r²SCAN relaxation, 127 runs (156 atoms): 248 to 3,036 s each on 16 vCPUs (AMD EPYC, Intel Xeon).", "HSE06 single point, 4 runs (156 atoms): 382 to 562 s each on 16 vCPUs (AMD EPYC)."]}